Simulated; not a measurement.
{"formula": "BaSbAs", "space_group": "Amm2", "property": "plasma frequency and Fermi velocity", "method": {"name": "r²SCAN+rVV10", "program": "The DFT code and BoltzTraP2 26.3.1", "known_error": "In our tests on 28 metals, its plasma frequencies missed the measured ones by 13% in the median and were mostly too high, most of all in the magnets Fe and FeSn, at 1.7 and 2.6 times the measured."}, "notes": ["BoltzTraP2 interpolated the bands from 1296 irreducible k-points. The sums over the Fermi surface are at 300 K, without spin–orbit coupling. The plasma frequency is Drude's, unscreened. All electrons are taken to have one mean free path λ, which isn't calculated. Correlations that make electrons heavier are left out."], "caution": "The crystal's structure or ground state is in some doubt; see the notes after the results.", "structure": {"cell": {"a": 4.474, "b": 19.541, "c": 4.405}, "sites": [["Ba", "4d", 0, 0.1479, 0], ["Sb", "2a", 0, 0, 0.4964], ["Sb", "2b", 0.5, 0, 0.068], ["As", "4e", 0.5, 0.2178, 0.5013]], "relaxed_in": "r²SCAN+rVV10", "starting_structure": "a calculated one from the Alexandria database"}, "values": {"plasma_frequency_eV": 2.72, "rms_fermi_velocity_1e5_m_per_s": 5.58, "resistivity_times_mean_free_path_1e-16_ohm_m2": 41.0, "lowest_plasma_frequency_eV": 0.82, "highest_plasma_frequency_eV": 3.8, "resistivity_times_mean_free_path_along_best_axis_1e-16_ohm_m2": 24.9, "resistivity_times_mean_free_path_along_worst_axis_1e-16_ohm_m2": 335}, "ground_state": {"method": "r²SCAN+rVV10", "program": "dft", "energy_above_hull_meV_per_atom": 9, "magnetic_order": "none"}, "notes_on_the_results": {"notes": ["The plasma frequency is 3.80 eV along c, 2.65 along a and 0.82 along b, with a root mean square of 2.72. On their own k-mesh, these sums have 0.29 states per eV and atom at the Fermi level.", "The resistivity times λ is 24.9 × 10⁻¹⁶ Ω m² along c, 33.2 along a and 335 along b, with a harmonic mean of 41.0.", "The remaining notes are on the crystal's structure and ground state.", "The crystal lies 9 meV per atom above another structure of this formula, one from Alexandria in space group P2_1/m."]}, "run_times": {"this_property": ["r²SCAN+rVV10 single point with band energies, 7 runs (6 atoms, 280 k-points): from 9 s (bands at 85 k-points) to 32 s (bands at 1,296 k-points) on 16 vCPUs (AMD EPYC), summing to 1.9 min.", "BoltzTraP2, band interpolation and Boltzmann transport, 4 runs (6 atoms, 4 bands): from 4 s (85 irreducible k-points) to 12 s (1,296 irreducible k-points) on 4 vCPUs (AMD EPYC), summing to 28 s.", "Together these used 33 vCPU-minutes."]}}